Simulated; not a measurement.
{"formula": "Rb3PdH5", "space_group": "P4/mbm", "property": "point defect", "of": {"defect": "interstitial Rb"}, "method": {"name": "r²SCAN supercell at one k-point, searched from several starting structures in PBEsol, corrected for its size, and set against HSE06's band edges", "program": "VASP 6.6.1, with our DFT code for the band edges and the permittivity, and pydefect 0.10.1 for the correction"}, "notes": ["Charges from +1 to −1 were calculated, in a supercell of 54 atoms whose images lie 9.8 Å apart. There, at one mean-value k-point, away from Γ, VASP relaxed seven defect structures with PBEsol, and then, with r²SCAN, the best at each charge that the defect held. A relaxation stops, often at its first step in the second functional, once it is predicted to gain under 4 meV more in the first or 8 meV in the second, and that gain is counted. One that runs out of steps may have up to 50 meV left. The size correction (after Kumagai and Oba) uses a static permittivity of 7.9 to 8.9 by axis.", "Only its likeliest places were calculated, so a lower one may have been missed. Only the nearest neighbours are listed, so longer bonds may be left out. In such a compound of Pd, HSE06's gap may be too wide as well as too narrow, and the levels' depths err with it. The edges' error also passes into the formation energies of charged states, and of those with a shallow or localised carrier.", "The remaining notes are on the crystal's structure and ground state.", "The gap in r²SCAN is typically 20 to 30% too narrow, by our tests."], "caution": "Some of these results are doubtful; see the notes after them.", "structure": {"cell": {"a": 7.727, "c": 6.024}, "sites": [["Rb", "2a", 0, 0, 0], ["Rb", "4h", 0.1841, 0.6841, 0.5], ["Pd", "2d", 0, 0.5, 0], ["H", "2b", 0, 0, 0.5], ["H", "8k", 0.3922, 0.8922, 0.1911]], "relaxed_in": "r²SCAN", "starting_structure": "a measured one, of the deuterated compound, from the Crystallography Open Database"}, "values": {"host_band_gap_eV": 3.8, "stable_charges": [1, 0], "further_charges_may_be_stable": true, "transition_levels": [{"charges": "+1/0", "above_valence_band_eV": null, "below_conduction_band_eV": null}], "formation_energy_with_fermi_level_at_valence_band_top_eV": {"+1": -1.42, "0": null}, "formation_energy_with_fermi_level_in_mid_gap_eV": 0.48, "growth_for_these_energies": {"chemical_potentials_from_elements_at_0_K_eV": {"Rb": -0.03}, "in_equilibrium_with": ["solid RbH from the Materials Project", "solid Rb₂PdH₂ (structure by analogy)"]}, "unpaired_electrons": {"+1": 0, "0": 1}}, "ground_state": {"method": "r²SCAN", "program": "our DFT code", "energy_above_hull_meV_per_atom": 0, "magnetic_order": "none"}, "notes_on_the_results": {"notes": ["Aligned by the mean electrostatic potential, HSE06's valence-band top lies 0.47 eV below r²SCAN's, and its conduction-band bottom 0.28 eV above r²SCAN's, whose gap is 3.05 eV with the supercell's settings. Unless it is said below, a deep level stays put while those edges move, so its depth changes by that edge's shift.", "It isn't known whether the defect can turn negative.", "At a charge of +1, it has 6 H at 2.68 to 3.06 Å, 1 Pd at 3.05 Å and 1 Rb at 3.12 Å, and one Rb atom has moved 1.5 Å away from it. At a charge of 0 the defect has the localised electron. 50% of its orbital is on one Pd. The Pd's 4 bonds to H, of 1.65 Å, lengthen by between 0.10 and 0.14 Å.", "By these energies the crystal can't form from H₂ at 1000 K and 1 bar (−0.71 eV for H), so the growth that needs the least of that gas is taken, whether or not it is the best. From its element at 0 K, whatever else that would form, it costs 0.03 eV less.", "The following capture's numbers are only for information, and aren't settled, since the energy of one of its two charges isn't. At a charge of 0 the defect can capture a hole from the valence-band top, which frees 2.75 eV. The atoms then move, by 3.7 amu^½ Å in mass-weighted distance, and give 0.98 eV to phonons, so the emission peaks at 1.77 eV. Of that relaxation, 0.34 eV is the correction for the cell's size, mostly for the ions' polarisation beyond it. The motion and its forces are only those within the cell. By the forces that set off that motion, the phonons' mean energy is 151 meV, and so the Huang–Rhys factor is 6.5. That makes the band 0.91 eV wide at half its height in the cold, and 0.91 eV at 300 K. The two states' parabolas cross 0.79 eV up, which is the classical barrier to capture without light. Any error in HSE06's gap passes into these energies.", "At a charge of 0 the electron is loosely trapped. In our tests such ones came out up to 1.1 eV deeper than in HSE06, so that charge's energy and levels aren't settled.", "These numbers aren't settled, and are only for information. With the Fermi level at the valence-band top, the formation energy came out at 1.33 eV at a charge of 0. A localised carrier's energy is from an orbital of the distorted cell without it, and moves with its band edge from r²SCAN to HSE06. Counted from the valence-band top, the runs put the level (+1/0) at 2.75 eV.", "With the Fermi level less than 1.42 eV above the valence-band top its energy is below zero, so it would form until it had pushed the Fermi level back."], "on_the_method": {"known_error": "This sort of defect wasn't checked systematically, but donors' levels deeper than 0.1 eV were 0.4 eV from measured ones on average, and anion vacancies' 0.6 eV; formation energies were 0.5 eV off for Schottky and Frenkel pairs, nearly all in halides, and a like calculation of neutral oxygen vacancies was 0.8 eV off."}}, "run_times": {"this_property": ["Our DFT code, r²SCAN single point (18 atoms, 36 k-points): 14 s on 4 vCPUs (Intel Xeon).", "Our DFT code, HSE06 single point with band energies (18 atoms, 3×3×3 k-mesh, bands at 2 k-points): 23 s on 16 vCPUs (AMD EPYC).", "Our DFT code, r²SCAN single point with band energies (18 atoms, 54 k-points, bands at 4 k-points): 17 s on 4 vCPUs (Intel Xeon).", "Our DFT code, r²SCAN DFPT Γ-point phonons, permittivity and Born charges with their ground state (18 atoms, 36 k-points, further k-points of its own for the field's response): 17 s on 16 vCPUs (AMD EPYC).", "pydefect, finite-size charge corrections, 14 runs: 2 to 3 s each on 4 vCPUs (AMD EPYC), summing to 30 s.", "Its runs, timed or not, include those on the perfect crystal, and any on an element, but not those behind its hull of competing phases."]}}